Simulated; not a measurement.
{"formula": "Rb2TcI4Cl2", "space_group": "C2/m", "property": "band gap", "method": {"name": "HSE06, without phonons or spin–orbit coupling", "program": "dft", "known_error": "In our one test on a magnet of a 4d or 5d metal HSE06's gap was about 2 eV wider than the measured one, and in 44 magnetic insulators of 3d metals it missed by 0.7 eV on average."}, "notes": ["Whether the gap is direct is judged in the zone of the magnetic cell, which is twice as large as the crystal's primitive cell and folds its bands.", "Spin–orbit coupling, which is left out, may change this gap.", "The remaining notes are on the crystal's structure and ground state.", "r²SCAN+rVV10 can choose the wrong magnetic order, or give one to a crystal that really has none."], "values": {"band_gap_eV": 1.93, "gap_type": "indirect", "least_direct_gap_eV": 2.0, "band_gap_with_spin_orbit_eV": null}, "structure": {"cell": {"a": 12.942, "b": 7.867, "c": 8.001, "beta": 128.56}, "sites": [["Rb", "4i", 0.2483, 0, 0.789], ["Tc", "2a", 0, 0, 0], ["I", "8j", 0.0281, 0.2456, 0.2699], ["Cl", "4i", 0.2308, 0, 0.19]], "relaxed_in": "r²SCAN+rVV10", "starting_structure": "a calculated one from the Alexandria database"}, "ground_state": {"method": "r²SCAN+rVV10", "program": "dft", "energy_above_hull_meV_per_atom": 12, "band_gap_eV": 1.23, "band_gap_with_spin_orbit_eV": 1.15, "magnetic_order": "antiferromagnetic"}, "notes_on_the_results": {"notes": ["HSE06 with spin–orbit coupling isn't set up here for magnets. The change that the coupling makes in r²SCAN+rVV10 would leave a gap of 1.86 eV, but what it does to this partly filled shell there needn't hold in HSE06."]}, "run_times": {"this_property": ["HSE06 single point with band energies (18 atoms, 12 k-points, bands at 8 k-points, spin-polarised): 88 s on 32 vCPUs (Intel Xeon)."]}}